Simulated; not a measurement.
{"formula": "IrP3O9", "space_group": "Cc", "property": "orbital make-up of the electronic states", "method": {"name": "r²SCAN, with Löwdin's projections of the states", "program": "our DFT code", "known_error": "In our tests on 61 crystals, our DFT code and VASP agreed within 0.05 eV on a centre and 1 point on a share nine times in ten, but another choice of orbitals often changes a share by 10 to 60% of itself, and typically moves a centre by 0.1 eV, or by 0.3 for an early metal's d and 0.7 for a metal's p."}, "notes": ["Our DFT code projects the states on free atoms' orbitals, made orthogonal by Löwdin's method, and our own script averages over energy, so counts and shares are approximate.", "A shell's centre is the mean energy of the middle 80% of its filled states, over all its element's atoms, and its marks are the means around their 10% and 90% points. Its count includes its share of the bonds, so a formally empty shell has one too.", "Energies are from the valence-band top, and states are counted down to −12 eV. A shell may have gaps between its marks, so its centre is a mean and needn't be a level. Weight in a distant band can pull a mark far out, and the centre too.", "The shares of the highest filled and the lowest empty state are means over any states that are degenerate with them. Those within 0.3 eV can differ, since a flatter band nearby can outweigh that state.", "The rest of the states lies in shells that aren't named, such as most elements' outer s, or in no orbital, as between the atoms. Most metals' empty p shells aren't projected on, so their neighbours' counts and shares take in part of that weight.", "These states are calculated without spin–orbit coupling, which would split Ir 5d.", "The remaining notes are on the crystal's structure and ground state.", "A real form can lie above another if it is made at high pressure or temperature. DFT can also misrank two forms, as r²SCAN puts rutile above anatase, and hcp Co above bcc.", "In our tests on compounds of Rh, Ir, Pd, Pt or Au with oxygen or a halogen, the gap in r²SCAN was typically 30 to 50% narrower than HSE06's, which may itself be too wide.", "With spin–orbit coupling a gap in r²SCAN is usually too narrow, so it needn't be nearer the real one than the gap without."], "caution": "Some of these results are doubtful; see the notes after them.", "structure": {"cell": {"a": 13.118, "b": 19.257, "c": 9.378, "beta": 127.23}, "sites": [["Ir", "4a", 0, 0.0798, 0], ["Ir", "4a", 0.0027, 0.4114, 0.0041], ["Ir", "4a", 0.4793, 0.2561, 0.9684], ["P", "4a", 0.1243, 0.1961, 0.3012], ["P", "4a", 0.1276, 0.1356, 0.8074], ["P", "4a", 0.1447, 0.4746, 0.8384], ["P", "4a", 0.2237, 0.355, 0.7112], ["P", "4a", 0.2506, 0.3131, 0.2552], ["P", "4a", 0.2657, 0.0193, 0.7734], ["P", "4a", 0.3483, 0.1378, 0.6562], ["P", "4a", 0.3518, 0.1965, 0.1561], ["P", "4a", 0.3669, 0.4679, 0.6846], ["O", "4a", 0.0071, 0.2078, 0.2904], ["O", "4a", 0.0198, 0.1123, 0.8094], ["O", "4a", 0.0409, 0.4688, 0.8589], ["O", "4a", 0.0926, 0.1662, 0.6373], ["O", "4a", 0.0984, 0.1675, 0.1338], ["O", "4a", 0.1279, 0.3101, 0.5573], ["O", "4a", 0.1362, 0.3359, 0.0741], ["O", "4a", 0.1359, 0.4659, 0.2299], ["O", "4a", 0.1513, 0.4036, 0.7593], ["O", "4a", 0.1588, 0.0185, 0.1129], ["O", "4a", 0.2102, 0.2634, 0.3509], ["O", "4a", 0.2169, 0.145, 0.4622], ["O", "4a", 0.2214, 0.0731, 0.8543], ["O", "4a", 0.2175, 0.189, 0.9654], ["O", "4a", 0.2712, 0.4047, 0.6256], ["O", "4a", 0.2809, 0.4769, 0.0297], ["O", "4a", 0.3322, 0.0625, 0.7061], ["O", "4a", 0.3349, 0.2673, 0.2244], ["O", "4a", 0.333, 0.3238, 0.8841], ["O", "4a", 0.3361, 0.3656, 0.3932], ["O", "4a", 0.3518, 0.1876, 0.7809], ["O", "4a", 0.366, 0.1384, 0.272], ["O", "4a", 0.3678, 0.0184, 0.4405], ["O", "4a", 0.3987, 0.4937, 0.8577], ["O", "4a", 0.4592, 0.1411, 0.6497], ["O", "4a", 0.4586, 0.2079, 0.1436], ["O", "4a", 0.4804, 0.4495, 0.6909]], "relaxed_in": "r²SCAN", "starting_structure": "a calculated one from the Materials Project"}, "values": {"filled_shells": {"Ir 5d": {"electrons_per_atom": 7.0, "centre_eV": -2.0, "lower_mark_eV": -7.7, "upper_mark_eV": -0.1}, "P 3p": {"electrons_per_atom": 1.0, "centre_eV": -7.64, "lower_mark_eV": -11.1, "upper_mark_eV": -3.7}, "O 2p": {"electrons_per_atom": 4.8, "centre_eV": -5.36, "lower_mark_eV": -8.9, "upper_mark_eV": -3.0}}, "shares_within_0.3_eV_of_the_valence_band_top_percent": {"Ir 5d": 71, "O 2p": 25, "P 3p": 2, "the rest": 2}, "shares_within_0.3_eV_of_the_conduction_band_bottom_percent": {"Ir 5d": 61, "O 2p": 18, "P 3p": 5, "the rest": 17}, "shares_of_the_highest_filled_state_percent": {"Ir 5d": 68, "O 2p": 28, "P 3p": 1, "the rest": 2}, "shares_of_the_lowest_empty_state_percent": {"Ir 5d": 61, "O 2p": 15, "P 3p": 7, "the rest": 18}}, "ground_state": {"method": "r²SCAN", "program": "our DFT code", "energy_above_hull_meV_per_atom": 7, "magnetic_order": "none"}, "notes_on_the_results": {"notes": ["What a shell has below the lowest energy that is counted, as in the 2s bands of N, O and F, is left out, so its count can be short. That limit may run through a band here, so the marks and centres of P 3p may depend on it.", "The remaining notes are on the crystal's structure and ground state.", "The crystal lies 7 meV per atom above another structure of this formula, one from the Materials Project in space group P-1.", "The ground state's band edges weren't searched for again with spin–orbit coupling, so its gap with that may be too wide."]}, "run_times": {"this_property": ["Our DFT code, r²SCAN single point with density of states (78 atoms, 3×3×3 k-mesh, 7×7×7 k-mesh for the density of states): 18 min on 16 vCPUs (AMD EPYC)."]}}